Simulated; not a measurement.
{"material": "amorphous Si₀.₈Hf₀.₂O₂ on monolayer MoS₂", "family": "amorphous insulators on monolayer channels", "design": {"channel": "MoS2", "host": "Si", "guest": "Hf", "share": 0.2, "nitrogen": 0}, "what": "one periodic stack of amorphous Si₀.₈Hf₀.₂O₂ and monolayer MoS₂, with two interfaces", "formula": "Hf8Mo12H8O84S24Si32", "method": "A stack is periodic, with one perfect trigonal prismatic sheet of 12 formula units between the two faces of a film of the insulator. The film was melted and quenched alone by the learned potential PET-MAD, with every mass set to 25 u, and four hydrogens on each face, which extra anions balance (two H₂O in an oxide). Restraints kept it within 21 Å, the anions apart, and each hydrogen on an anion near its face. That potential, with D3's dispersion, laid the sheet on the film and set the stack's height. Then r²SCAN+rVV10 relaxed its atoms for up to about eight steps at Γ, and r²SCAN at one other k-point lined up the sheet and the film's middle by the potentials at their atoms. The insulator's edges are medians over 6 cells of the glass alone, which PET-MAD quenched and r²SCAN relaxed. They are from PBE0 with 1/ε∞ of exact exchange, in one snapshot of PET-MAD's zero-point and 300 K vibrations. The sheet is cut from the 2H crystal, as r²SCAN+rVV10 relaxes that. Its edges are the free sheet's in HSE06, each moved as spin–orbit coupling moves r²SCAN's. The code is our DFT code, but for the crystal, the spin–orbit shifts and the glass's ε∞, which are VASP's.", "check_against_measurements": {"summary": "This method failed its check, against 20 barriers for holes by photoemission on MoS₂ and WS₂ of one or more layers. A change of insulator was 1.31 eV off (root mean square), where 0.5 was allowed and predicting no change gives 1.28. The values were 1.0 eV off, and the worst, one each of TiO₂ and ZnO, 2.5 eV. Three changes of channel on silica were 0.95 eV off, against 0.57. Six conduction edges by internal photoemission were from 0.4 eV too low to 1.4 eV too high. These figures are from before hydrogen was tethered to the anions in the melt. The channel's gap, which the barrier for electrons subtracts, is unchecked, as are the density, the permittivity and the bonds.", "properties": {}}, "caveats": ["The barriers rest on the dipoles of the film's faces, which the potential and the assumed amount of hydrogen set, and the standard errors leave that out. The potential feels no long-range field, and nothing keeps a film unpolarised. So a stack's barriers are for the film's middle, between faces whose own can differ by 2 eV. An insulator that is grown on a sheet may meet it quite differently, and its screening of the sheet's gap isn't included.", "A stack has a gap if r²SCAN gives it over 0.3 eV at its one k-point. The others are averaged in, and the mean is unsound if they are the majority.", "By our own rule, a cell is partly crystallised if its cations' strongest Bragg peak is over half a perfect crystal's. Glassy ones have 0.15 to 0.4 of it, and some lie between.", "The hybrid's gaps of these glasses can miss those of real films by about 2 eV either way. Silica's is 9.9 eV against a measured 8.9 (Afanas'ev and Stesmans, 2000).", "The quick quench leaves defects in some films, such as molecules of water, or silicon with under four anions."], "against_photoemission": "This very pair wasn't compared. In the check's SiO₂ on monolayer MoS₂, the insulator's conduction edge over the channel's valence edge is 1.41 eV above one group's measured value. In the check's SiO₂ on multilayer MoS₂, the insulator's conduction edge over the channel's valence edge is 0.97 eV above one group's measured value. This design may miss by another amount.", "this_stack": {"electron_barrier_ev": 3.275, "hole_barrier_ev": 3.595, "r2scan_gap_at_one_k_point_ev": 2.142}, "mean_of_all_stacks": {"electron_barrier_ev": 3.013, "hole_barrier_ev": 3.854, "percent_with_a_gap": 100.0}, "partly_crystallised": false, "strongest_bragg_peak_of_the_cations": 0.212, "closest_pair_across_without_hydrogen": {"atoms": "S–O", "angstrom": 3.06}, "hydrogens_on_no_anion": 0, "oxygens_with_two_or_more_hydrogens": 0, "silicons_with_under_four_anions": 0, "quench_ps": 13.8, "structure_from_learned_potential": {"lattice_angstrom": [[11.0, 0.0, 0.0], [-5.5, 9.526, 0.0], [0.0, 0.0, 27.261]], "sites_fractional": [["Mo", 0.1683, 0.6644, 0.0529], ["S", 0.8346, 0.3314, 0.9956], ["S", 0.8343, 0.3312, 0.1097], ["Mo", 0.3354, 0.9978, 0.0526], ["S", 0.0008, 0.6641, 0.996], ["S", 0.001, 0.6648, 0.1098], ["Mo", 0.1674, 0.1653, 0.0525], ["S", 0.8348, 0.8319, 0.9955], ["S", 0.8343, 0.8322, 0.1095], ["Mo", 0.3347, 0.4978, 0.0526], ["S", 0.001, 0.1655, 0.9955], ["S", 0.0012, 0.165, 0.1096], ["Mo", 0.5019, 0.8324, 0.0523], ["S", 0.1675, 0.4974, 0.9959], ["S", 0.168, 0.4978, 0.1099], ["Mo", 0.5009, 0.3312, 0.0525], ["S", 0.1682, 0.999, 0.9963], ["S", 0.1682, 0.9987, 0.1094], ["Mo", 0.6683, 0.665, 0.0523], ["S", 0.3346, 0.3316, 0.9954], ["S", 0.3338, 0.3302, 0.1093], ["Mo", 0.8345, 0.9986, 0.0524], ["S", 0.5014, 0.665, 0.9954], ["S", 0.5027, 0.6669, 0.1088], ["Mo", 0.6681, 0.1647, 0.0525], ["S", 0.3344, 0.8308, 0.9956], ["S", 0.3356, 0.8317, 0.1096], ["Mo", 0.8336, 0.4974, 0.0527], ["S", 0.5017, 0.1649, 0.9957], ["S", 0.5016, 0.165, 0.1096], ["Mo", 0.0006, 0.8313, 0.0528], ["S", 0.6676, 0.4978, 0.9955], ["S", 0.667, 0.4984, 0.1096], ["Mo", 0.0009, 0.3311, 0.0528], ["S", 0.6683, 0.9987, 0.9953], ["S", 0.6682, 0.9987, 0.1095], ["Si", 0.2682, 0.9201, 0.6016], ["O", 0.4164, 0.9937, 0.8842], ["Hf", 0.5101, 0.7302, 0.4396], ["O", 0.3317, 0.5157, 0.6961], ["O", 0.7911, 0.0988, 0.8328], ["O", 0.1347, 0.7976, 0.5716], ["O", 0.5163, 0.2578, 0.758], ["O", 0.3375, 0.0678, 0.5733], ["O", 0.6105, 0.8081, 0.658], ["O", 0.8651, 0.2069, 0.6524], ["Si", 0.3591, 0.4183, 0.4311], ["Si", 0.2703, 0.929, 0.8537], ["Si", 0.584, 0.0174, 0.4316], ["O", 0.7882, 0.6482, 0.4209], ["Si", 0.5206, 0.123, 0.7368], ["O", 0.3686, 0.9899, 0.7241], ["Si", 0.6087, 0.2833, 0.4792], ["Si", 0.6584, 0.5093, 0.3986], ["Si", 0.1853, 0.0989, 0.7847], ["Si", 0.443, 0.3473, 0.7433], ["O", 0.111, 0.9337, 0.4104], ["Si", 0.2004, 0.9064, 0.7087], ["Si", 0.3268, 0.8366, 0.2891], ["O", 0.5192, 0.5242, 0.4088], ["O", 0.1455, 0.0541, 0.2327], ["O", 0.897, 0.8867, 0.4653], ["O", 0.4168, 0.3277, 0.6847], ["O", 0.6352, 0.1821, 0.6917], ["Si", 0.1907, 0.6361, 0.8283], ["O", 0.2375, 0.3101, 0.2698], ["Si", 0.7569, 0.8626, 0.6873], ["Si", 0.7119, 0.6383, 0.7639], ["Hf", 0.0171, 0.1472, 0.501], ["Hf", 0.4777, 0.5446, 0.5422], ["O", 0.8799, 0.9019, 0.3644], ["O", 0.2218, 0.8088, 0.2433], ["O", 0.4283, 0.3207, 0.3378], ["O", 0.6433, 0.5416, 0.5699], ["O", 0.1805, 0.1023, 0.33], ["O", 0.4391, 0.0045, 0.2929], ["Si", 0.7956, 0.7217, 0.4735], ["O", 0.1321, 0.663, 0.4418], ["O", 0.3797, 0.8668, 0.612], ["Si", 0.9791, 0.963, 0.4127], ["Si", 0.0351, 0.5769, 0.6922], ["O", 0.0247, 0.5542, 0.8153], ["Si", 0.5726, 0.3769, 0.3076], ["O", 0.4528, 0.2243, 0.4998], ["Si", 0.8608, 0.5066, 0.8236], ["Si", 0.7744, 0.5307, 0.5499], ["O", 0.0791, 0.3403, 0.4895], ["O", 0.3922, 0.6604, 0.5037], ["O", 0.806, 0.5661, 0.7787], ["O", 0.2671, 0.0543, 0.824], ["O", 0.18, 0.1328, 0.5188], ["O", 0.891, 0.5541, 0.59], ["O", 0.4175, 0.8899, 0.4356], ["O", 0.1076, 0.2245, 0.6399], ["O", 0.615, 0.2565, 0.3126], ["Hf", 0.2241, 0.8383, 0.4072], ["Hf", 0.8352, 0.9654, 0.8001], ["O", 0.6312, 0.3688, 0.4274], ["O", 0.3722, 0.4919, 0.2042], ["Si", 0.808, 0.2722, 0.6938], ["O", 0.2193, 0.6098, 0.8847], ["Si", 0.2709, 0.584, 0.7353], ["O", 0.5223, 0.3983, 0.2539], ["Si", 0.5191, 0.1053, 0.3383], ["O", 0.7712, 0.336, 0.8271], ["O", 0.0863, 0.7353, 0.7146], ["Hf", 0.4116, 0.7295, 0.6474], ["Si", 0.5288, 0.7335, 0.3101], ["Si", 0.132, 0.1423, 0.2786], ["O", 0.425, 0.7696, 0.2788], ["O", 0.6118, 0.0685, 0.3741], ["O", 0.5905, 0.0876, 0.7835], ["O", 0.3486, 0.7422, 0.7135], ["O", 0.3887, 0.0907, 0.3756], ["O", 0.3714, 0.3282, 0.5764], ["O", 0.7607, 0.7253, 0.7109], ["O", 0.2874, 0.264, 0.7699], ["O", 0.7391, 0.7567, 0.8053], ["O", 0.2483, 0.8025, 0.8176], ["O", 0.962, 0.0714, 0.2854], ["Si", 0.7533, 0.1971, 0.7995], ["Si", 0.8602, 0.9066, 0.3055], ["O", 0.1374, 0.9889, 0.7389], ["O", 0.3798, 0.413, 0.489], ["O", 0.2389, 0.7886, 0.34], ["O", 0.2862, 0.2576, 0.4129], ["O", 0.8819, 0.9683, 0.6504], ["O", 0.6365, 0.6873, 0.4881], ["O", 0.2965, 0.5213, 0.4213], ["Hf", 0.3027, 0.3707, 0.6423], ["O", 0.9175, 0.8147, 0.2767], ["O", 0.7724, 0.9609, 0.7342], ["O", 0.6592, 0.9313, 0.448], ["O", 0.0096, 0.1157, 0.4273], ["O", 0.3811, 0.5629, 0.6026], ["O", 0.1085, 0.5577, 0.5456], ["Si", 0.3339, 0.1898, 0.5415], ["O", 0.8738, 0.4446, 0.6868], ["O", 0.2795, 0.5846, 0.7945], ["O", 0.0383, 0.0705, 0.8073], ["Si", 0.0608, 0.6314, 0.5846], ["O", 0.1376, 0.8521, 0.892], ["O", 0.115, 0.6115, 0.6386], ["O", 0.6868, 0.5085, 0.3401], ["O", 0.8433, 0.5657, 0.8763], ["Hf", 0.1833, 0.5452, 0.4823], ["O", 0.8597, 0.6621, 0.5126], ["O", 0.1042, 0.505, 0.7245], ["O", 0.7229, 0.3854, 0.5191], ["O", 0.2029, 0.9416, 0.6516], ["O", 0.4659, 0.5683, 0.2964], ["O", 0.629, 0.1515, 0.4664], ["O", 0.693, 0.8378, 0.2938], ["O", 0.8477, 0.2494, 0.7496], ["O", 0.9217, 0.1115, 0.5675], ["O", 0.517, 0.7516, 0.3677], ["Si", 0.396, 0.4411, 0.2569], ["Si", 0.9406, 0.1257, 0.6266], ["Si", 0.3117, 0.1847, 0.3661], ["O", 0.5476, 0.51, 0.7599], ["H", 0.9837, 0.8699, 0.2512], ["H", 0.2335, 0.059, 0.2256], ["H", 0.1257, 0.7743, 0.2528], ["H", 0.4491, 0.5733, 0.1891], ["H", 0.4992, 0.0402, 0.8639], ["H", 0.1811, 0.6451, 0.9089], ["H", 0.1389, 0.907, 0.9199], ["H", 0.9148, 0.6612, 0.8833]]}, "structure_after_r2scan": {"lattice_angstrom": [[11.0, 0.0, 0.0], [-5.5, 9.526, 0.0], [0.0, 0.0, 27.261]], "sites_fractional": [["Mo", 0.2125, 0.6487, 0.052], ["S", 0.8785, 0.3154, 0.9947], ["S", 0.8787, 0.3154, 0.1095], ["Mo", 0.3791, 0.9818, 0.0523], ["S", 0.0452, 0.6484, 0.995], ["S", 0.0457, 0.6485, 0.1095], ["Mo", 0.2121, 0.149, 0.0526], ["S", 0.8789, 0.8153, 0.9949], ["S", 0.879, 0.8152, 0.1096], ["Mo", 0.3784, 0.4816, 0.0523], ["S", 0.0455, 0.1485, 0.995], ["S", 0.0451, 0.1489, 0.1098], ["Mo", 0.5454, 0.8157, 0.0521], ["S", 0.2122, 0.4814, 0.9949], ["S", 0.2111, 0.4818, 0.1091], ["Mo", 0.5453, 0.3152, 0.0524], ["S", 0.2124, 0.9829, 0.9957], ["S", 0.2125, 0.9819, 0.1097], ["Mo", 0.7126, 0.6484, 0.0522], ["S", 0.3786, 0.315, 0.9951], ["S", 0.3788, 0.3153, 0.1097], ["Mo", 0.8789, 0.982, 0.0523], ["S", 0.5455, 0.6485, 0.995], ["S", 0.5462, 0.6493, 0.1089], ["Mo", 0.7123, 0.1489, 0.0523], ["S", 0.3791, 0.8156, 0.9948], ["S", 0.3787, 0.815, 0.1096], ["Mo", 0.8784, 0.4816, 0.0522], ["S", 0.5457, 0.1488, 0.9951], ["S", 0.5455, 0.1484, 0.1097], ["Mo", 0.0455, 0.8154, 0.0524], ["S", 0.7116, 0.4813, 0.995], ["S", 0.7121, 0.4818, 0.1096], ["Mo", 0.0451, 0.3152, 0.0521], ["S", 0.7124, 0.9822, 0.9949], ["S", 0.7121, 0.9821, 0.1095], ["Si", 0.2566, 0.9262, 0.6016], ["O", 0.37, 0.9913, 0.8932], ["Hf", 0.5008, 0.7345, 0.4395], ["O", 0.3127, 0.5216, 0.6966], ["O", 0.776, 0.1056, 0.8323], ["O", 0.125, 0.8021, 0.5713], ["O", 0.5014, 0.2639, 0.7579], ["O", 0.3272, 0.0732, 0.5726], ["O", 0.5969, 0.8169, 0.6599], ["O", 0.8505, 0.2128, 0.6521], ["Si", 0.3491, 0.4235, 0.4312], ["Si", 0.2395, 0.9302, 0.855], ["Si", 0.5745, 0.0226, 0.4318], ["O", 0.7787, 0.6533, 0.4219], ["Si", 0.5061, 0.1299, 0.7359], ["O", 0.3538, 0.9976, 0.7228], ["Si", 0.5997, 0.2896, 0.4794], ["Si", 0.6492, 0.5149, 0.3991], ["Si", 0.1705, 0.1058, 0.7843], ["Si", 0.4285, 0.3538, 0.7435], ["O", 0.1023, 0.938, 0.4107], ["Si", 0.1859, 0.9153, 0.7077], ["Si", 0.324, 0.8461, 0.2886], ["O", 0.5098, 0.5295, 0.4093], ["O", 0.1457, 0.0476, 0.2344], ["O", 0.8882, 0.8937, 0.4652], ["O", 0.4022, 0.3348, 0.6848], ["O", 0.621, 0.1909, 0.6908], ["Si", 0.1711, 0.6395, 0.8302], ["O", 0.2302, 0.3073, 0.2673], ["Si", 0.7453, 0.8712, 0.6881], ["Si", 0.6972, 0.6446, 0.7637], ["Hf", 0.0053, 0.1507, 0.5009], ["Hf", 0.4673, 0.5509, 0.5427], ["O", 0.8715, 0.9076, 0.3644], ["O", 0.2291, 0.8355, 0.2412], ["O", 0.4203, 0.3251, 0.3373], ["O", 0.6322, 0.5445, 0.5694], ["O", 0.1729, 0.106, 0.3307], ["O", 0.4348, 0.0132, 0.2932], ["Si", 0.7868, 0.7288, 0.4741], ["O", 0.1245, 0.6683, 0.4406], ["O", 0.367, 0.8727, 0.6135], ["Si", 0.9714, 0.9693, 0.4124], ["Si", 0.0218, 0.5848, 0.6922], ["O", 0.0063, 0.5585, 0.8159], ["Si", 0.5661, 0.3838, 0.3078], ["O", 0.445, 0.2342, 0.5006], ["Si", 0.8421, 0.5106, 0.8233], ["Si", 0.7656, 0.5367, 0.5499], ["O", 0.0689, 0.344, 0.4893], ["O", 0.3809, 0.6651, 0.5032], ["O", 0.7907, 0.5714, 0.7778], ["O", 0.2529, 0.0595, 0.8226], ["O", 0.1707, 0.1402, 0.5183], ["O", 0.8823, 0.5589, 0.5898], ["O", 0.4078, 0.8956, 0.435], ["O", 0.0943, 0.2331, 0.6397], ["O", 0.6104, 0.2649, 0.3137], ["Hf", 0.2158, 0.8432, 0.406], ["Hf", 0.8203, 0.9708, 0.8014], ["O", 0.621, 0.3731, 0.4271], ["O", 0.3687, 0.4963, 0.2034], ["Si", 0.7938, 0.2795, 0.6932], ["O", 0.1959, 0.6091, 0.8864], ["Si", 0.2558, 0.5916, 0.7371], ["O", 0.5179, 0.4049, 0.2539], ["Si", 0.5139, 0.1134, 0.3389], ["O", 0.752, 0.3399, 0.8264], ["O", 0.0719, 0.744, 0.7135], ["Hf", 0.3978, 0.7346, 0.6493], ["Si", 0.5194, 0.7344, 0.3099], ["Si", 0.1268, 0.1392, 0.2775], ["O", 0.4185, 0.7749, 0.2787], ["O", 0.6054, 0.0748, 0.3745], ["O", 0.5755, 0.0918, 0.7817], ["O", 0.3375, 0.7501, 0.7156], ["O", 0.3826, 0.097, 0.376], ["O", 0.3592, 0.3345, 0.5769], ["O", 0.747, 0.7324, 0.7109], ["O", 0.2728, 0.2715, 0.77], ["O", 0.7233, 0.7619, 0.8053], ["O", 0.2305, 0.8066, 0.8202], ["O", 0.9559, 0.0677, 0.2832], ["Si", 0.7367, 0.2022, 0.7987], ["Si", 0.8521, 0.9056, 0.3051], ["O", 0.1232, 0.9987, 0.7376], ["O", 0.3699, 0.4204, 0.4893], ["O", 0.2332, 0.7943, 0.3387], ["O", 0.2795, 0.263, 0.4132], ["O", 0.8685, 0.975, 0.6502], ["O", 0.6277, 0.6939, 0.4886], ["O", 0.2861, 0.5259, 0.4211], ["Hf", 0.289, 0.3786, 0.6425], ["O", 0.9044, 0.8061, 0.2795], ["O", 0.7642, 0.9704, 0.7351], ["O", 0.6493, 0.936, 0.4481], ["O", 0.0028, 0.1225, 0.4269], ["O", 0.3727, 0.5709, 0.6035], ["O", 0.1008, 0.5627, 0.5457], ["Si", 0.324, 0.1972, 0.5419], ["O", 0.8613, 0.452, 0.6857], ["O", 0.2627, 0.5907, 0.7964], ["O", 0.0235, 0.0763, 0.8074], ["Si", 0.0522, 0.6362, 0.5846], ["O", 0.0922, 0.853, 0.8865], ["O", 0.106, 0.6181, 0.6391], ["O", 0.678, 0.5159, 0.3407], ["O", 0.821, 0.5683, 0.8757], ["Hf", 0.1727, 0.5491, 0.4817], ["O", 0.8515, 0.6708, 0.5136], ["O", 0.0896, 0.5152, 0.726], ["O", 0.7166, 0.3932, 0.5182], ["O", 0.1875, 0.9493, 0.6504], ["O", 0.4509, 0.5679, 0.2967], ["O", 0.6176, 0.1559, 0.4669], ["O", 0.6842, 0.8352, 0.2936], ["O", 0.8329, 0.2575, 0.7491], ["O", 0.9098, 0.1178, 0.5673], ["O", 0.5085, 0.7551, 0.3675], ["Si", 0.3878, 0.4424, 0.2561], ["Si", 0.9274, 0.1328, 0.6265], ["Si", 0.3046, 0.1903, 0.3664], ["O", 0.5324, 0.5172, 0.7596], ["H", 0.9839, 0.856, 0.2578], ["H", 0.2197, 0.0245, 0.2343], ["H", 0.1555, 0.745, 0.2308], ["H", 0.45, 0.5707, 0.1873], ["H", 0.4608, 0.0575, 0.8802], ["H", 0.1362, 0.6158, 0.9108], ["H", 0.0922, 0.9017, 0.9159], ["H", 0.8893, 0.6654, 0.8823]]}, "definitions": "The barrier for holes is the channel's valence edge less the insulator's, and that for electrons is the insulator's conduction edge less the channel's. By our own rule, the glass's valence edge passes over one filled level for every 20 anions, which in oxides usually puts it 0.2 to 0.7 eV under the highest, and with nitrogen can put it further. Its conduction edge passes over up to as many empty levels that are spread over fewer than ten atoms.", "run_times": ["r²SCAN and HSE06 on the channel in our DFT code, 2 runs (3 to 12 atoms): 8 to 30 s each on 16 vCPUs (AMD EPYC, Intel Xeon).", "melt, quench and vibrations of the glass with PET-MAD, 6 runs (105 atoms): 878 to 936 s each on 4 vCPUs (Intel Xeon).", "r²SCAN relaxation of the glass in our DFT code, 6 runs (105 atoms): 92 to 231 s each on 16 vCPUs (AMD EPYC, Intel Xeon).", "levels of the glass in our DFT code, once with HSE06 and twice with dielectric-dependent PBE0, 6 runs (105 atoms): 227 to 608 s each on 16 vCPUs (AMD EPYC, Intel Xeon).", "melt and quench of the film with PET-MAD, 16 runs (132 atoms): 794 to 2,226 s each on 4 vCPUs (AMD EPYC, Intel Xeon).", "relaxation of the sheet on the film with PET-MAD and D3, 16 runs (168 atoms): 414 to 734 s each on 4 vCPUs (AMD EPYC).", "r²SCAN+rVV10 relaxation of the stack in our DFT code, 16 runs (168 atoms): 65 to 199 s each on 16 vCPUs (AMD EPYC, Intel Xeon)."]}